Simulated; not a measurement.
{"formula": "Ba2TeO5", "space_group": "C2/c", "property": "Seebeck coefficient against doping and temperature", "of": {"carriers": "electrons"}, "method": {"name": "Boltzmann equation at a constant relaxation time, on r²SCAN's bands with spin–orbit coupling", "program": "The DFT code and BoltzTraP2 26.3.1", "known_error": "In our only tests with gaps over 1 eV in r²SCAN, on three oxides and TiCoSb, whose gaps reach 2.2 eV, it fell short of all 14 measured coefficients, typically by a third."}, "notes": ["BoltzTraP2 interpolated the bands from 139 k-points that symmetry leaves distinct, and misses further points near the edges by about 1 meV.", "Each mass is that of one parabolic band with as many electrons and the same conductivity or Seebeck coefficient.", "The values without an axis are for grains of all orientations side by side. In so low a symmetry the axes are the conductivity's principal ones, which are found anew at each doping and temperature.", "While one sign of carrier conducts, the coefficient depends on how the relaxation time changes with energy, and not on its length. The second set of values has scattering in proportion to the density of states, which in doped crystals missed measurements by more, nearly always falling short, and sometimes had the wrong sign.", "The highest power factor is sought among the dopings of 10¹⁷ to 10²¹ per cm³ that give the coefficient the carriers' own sign, and leave the Fermi level within 0.5 eV of the gap.", "Doping only moves the Fermi level in the static crystal's bands, which is crude at 10²¹ per cm³. Phonon drag and polarons are left out, and whether the crystal can be so doped or so heated isn't calculated.", "The remaining notes are on the crystal's structure and ground state.", "The gap in r²SCAN is typically 20 to 30% too narrow, by our tests."], "structure": {"cell": {"a": 13.034, "b": 6.119, "c": 7.661, "beta": 123.26}, "sites": [["Ba", "8f", 0.1624, 0.4948, 0.4803], ["Te", "4a", 0, 0, 0], ["O", "4e", 0, 0.8744, 0.25], ["O", "8f", 0.0543, 0.2797, 0.1232], ["O", "8f", 0.1664, 0.0958, 0.6262]], "relaxed_in": "r²SCAN", "starting_structure": "a calculated one from the Open Quantum Materials Database"}, "values": {"net_doping_per_cm3": [1e+18, 1e+19, 1e+20, 1e+21], "seebeck_coefficient_microvolt_per_K": {"300 K": [-423, -231, -80, -21], "600 K": [-516, -320, -143, -42], "900 K": [-574, -376, -191, -62]}, "seebeck_coefficient_with_scattering_by_density_of_states_microvolt_per_K": {"300 K": [-369, -182, -46, 10], "600 K": [-459, -264, -91, 15], "900 K": [-510, -313, -128, 10]}, "seebeck_coefficient_by_axis_microvolt_per_K": {"best conducting": {"300 K": [-425, -233, -82, -28], "600 K": [-520, -324, -147, -56], "900 K": [-580, -384, -199, -80]}, "second": {"300 K": [-423, -231, -79, -16], "600 K": [-515, -319, -141, -33], "900 K": [-570, -373, -186, -48]}, "third": {"300 K": [-422, -230, -78, -13], "600 K": [-513, -317, -139, -24], "900 K": [-566, -369, -182, -35]}}, "conductivity_over_relaxation_time_1e18_per_ohm_m_s": {"300 K": [0.047, 0.46, 4.2, 25], "600 K": [0.043, 0.42, 3.9, 24], "900 K": [0.038, 0.38, 3.5, 22]}, "conductivity_over_relaxation_time_by_axis_1e18_per_ohm_m_s": {"best conducting": {"300 K": [0.058, 0.57, 5.3, 36], "600 K": [0.054, 0.54, 5.0, 35], "900 K": [0.049, 0.49, 4.7, 33]}, "second": {"300 K": [0.045, 0.44, 4.0, 21], "600 K": [0.04, 0.4, 3.7, 20], "900 K": [0.036, 0.35, 3.3, 18]}, "third": {"300 K": [0.038, 0.37, 3.3, 17], "600 K": [0.034, 0.33, 3.0, 16], "900 K": [0.029, 0.29, 2.7, 14]}}, "fermi_level_above_the_conduction_band_bottom_eV": {"300 K": [-0.06, 0.0, 0.12, 0.45], "600 K": [-0.18, -0.06, 0.1, 0.43], "900 K": [-0.33, -0.15, 0.06, 0.41]}, "conductivity_mass_in_electron_masses": {"300 K": [0.6, 0.61, 0.67, 1.1], "600 K": [0.66, 0.67, 0.72, 1.2], "900 K": [0.74, 0.74, 0.8, 1.3]}, "seebeck_mass_in_electron_masses": {"300 K": [0.58, 0.58, 0.6, 0.7], "600 K": [0.6, 0.6, 0.62, 0.71], "900 K": [0.62, 0.62, 0.64, 0.7]}, "highest_power_factor_over_relaxation_time_1e10_W_per_m_K2_s": {"300 K": 3.1, "600 K": 8.0, "900 K": 14}, "doping_at_that_power_factor_per_cm3": {"300 K": 4e+19, "600 K": 1e+20, "900 K": 2e+20}, "seebeck_coefficient_at_that_power_factor_microvolt_per_K": {"300 K": -136, "600 K": -141, "900 K": -148}, "gap_of_these_bands_eV": 3.29}, "ground_state": {"method": "r²SCAN", "program": "dft", "energy_above_hull_meV_per_atom": 38, "magnetic_order": "none"}, "notes_on_the_results": {"notes": ["The bands have a gap of 3.29 eV, against a gap of 3.28 eV without spin–orbit coupling.", "Within 0.3 eV of their bottom, the conduction bands have minima at Γ (one valley)."]}, "run_times": {"this_property": ["r²SCAN+SOC single point with band energies, 3 runs (16 atoms, 36 k-points): from 22 s (bands at 33 k-points) to 49 s (bands at 92 k-points) on 16 vCPUs (Intel Xeon), summing to 95 s.", "BoltzTraP2, band interpolation and Boltzmann transport (16 atoms, 14 bands, 139 irreducible k-points): 6 s on 4 vCPUs (AMD EPYC).", "BoltzTraP2, band interpolation and search for valleys (16 atoms, 14 bands, 139 irreducible k-points): 4 s on 4 vCPUs (AMD EPYC).", "Together these used 26 vCPU-minutes."]}}